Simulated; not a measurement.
{"formula": "DyNiBi", "space_group": "F-43m", "property": "point defect", "of": {"defect": "interstitial H"}, "method": {"name": "HSE06 supercell at one k-point, with the atoms held where r²SCAN left them after a search in PBEsol, and corrected for its size", "program": "VASP 6.6.1, with our DFT code for the band gap and the permittivities, our DFT code for the step to the valence-band top, and pydefect 0.10.1 for the correction", "known_error": "Hydrogen's levels were 0.09 eV from measured ones on average in eight semiconductors. Any check of this hybrid's levels against measurement, here or in the notes, used r²SCAN's step from the supercell's highest filled level to the valence-band top. None was repeated with the hybrid's own step, which is used here. That step is calculated in our DFT code, and is taken to be the same in VASP."}, "notes": ["Charges from +1 to −1 were calculated, in a supercell of 48 atoms whose images lie 11.1 Å apart. There, at one mean-value k-point, away from Γ, VASP relaxed eleven defect structures with PBEsol, and then, with r²SCAN, the best at each charge that the defect held. A relaxation stops, often at its first step in the second functional, once it is predicted to gain under 4 meV more in the first or 8 meV in the second, and that gain is counted. One that runs out of steps may have up to 50 meV left. The size correction (after Kumagai and Oba) uses a static permittivity of 23.", "Only its likeliest places were calculated, so a lower one may have been missed. Only the nearest neighbours are listed, so longer bonds may be left out.", "The remaining notes are on the crystal's structure and ground state.", "Dy is calculated as trivalent, with its 4f electrons held in the core, so their moment and levels are left out. Its PAW file is pslibrary's, regenerated with an added f projector that was set by agreement with VASP.", "Without spin–orbit coupling, the gap in r²SCAN of a compound of Pb, Bi or Po can be far wider than the real one, as it is in PbTe and Bi₂Te₃.", "The ground state's values with spin–orbit coupling are our DFT code's without it, plus the changes that VASP finds in r²SCAN, since our DFT code can't add it with our PAW files that hold 4f electrons in the core."], "caution": "The crystal's structure or ground state is in some doubt; see the notes after the results.", "structure": {"cell": {"a": 6.428}, "sites": [["Dy", "4a", 0, 0, 0], ["Ni", "4c", 0.25, 0.25, 0.25], ["Bi", "4b", 0.5, 0.5, 0.5]], "relaxed_in": "r²SCAN", "starting_structure": "a calculated one from the Materials Project"}, "values": {"host_band_gap_eV": 0.31, "stable_charges": [1, -1], "transition_levels": [{"charges": "+1/-1", "above_valence_band_eV": 0.13, "below_conduction_band_eV": 0.18}]}, "ground_state": {"method": "r²SCAN", "program": "our DFT code", "energy_above_hull_meV_per_atom": 0, "magnetic_order_without_4f_moments": "none"}, "notes_on_the_results": {"notes": ["VASP then ran HSE06 on two of the defect's structures and on the perfect cell, with the atoms held. Those are the states that were stable in r²SCAN or might become so, and the hybrid hasn't tested any other charge. The valence-band top is the perfect cell's highest level, moved by HSE06's own step from its k-point to the true top, and the gap of 0.3 eV is HSE06's by our DFT code. These values leave out spin–orbit coupling, which narrows the ground state's gap by 0.06 eV. The 4f electrons of Dy are held in the core, so any band edge, level or trapping that they would bring is left out. The step from the perfect cell's highest filled level to the valence-band top is 0.63 eV, by two HSE06 runs in our DFT code on r²SCAN's structures: the perfect supercell at its one k-point, and the crystal's own cell on a k-mesh. Having only one k-point shifts that level, usually downwards through the exact exchange, and counting the step from it cancels that error.", "As the Fermi level rises through the gap, the defect's charge goes from +1 to −1. (+1/−1) lies 0.13 eV above the valence-band top and 0.18 eV below the conduction-band bottom. It takes more than one electron at once (negative U), and there the charge 0 lies 0.12 eV higher by a hydrogen-like estimate.", "Counting from the valence-band top, the study from r²SCAN's energies, in the same gap, has (+1/−1) at 0.26 eV.", "At a charge of +1, it has 1 Ni at 1.51 Å. At a charge of −1, it has 4 Dy at 2.55 to 2.60 Å and 4 Bi at 2.88 to 2.91 Å.", "The remaining notes are on the crystal's structure and ground state.", "The ground state's band edges weren't searched for again with spin–orbit coupling, so its gap with that may be too wide."]}, "run_times": {"this_property": ["Our DFT code, r²SCAN single point (3 atoms, 5×5×5 k-mesh): 4 s on 4 vCPUs (AMD EPYC).", "Our DFT code, HSE06 single point (3 atoms, 6×6×6 k-mesh): 25 s on 16 vCPUs (AMD EPYC).", "Our DFT code, r²SCAN single point with band energies (3 atoms, 7×7×7 k-mesh, bands at 4 k-points): 6 s on 4 vCPUs (AMD EPYC).", "Our DFT code, r²SCAN DFPT Γ-point phonons, permittivity and Born charges with their ground state (3 atoms, 7×7×7 k-mesh, 10×10×10 non-uniform k-mesh for the field's response in a reduced basis): 2.0 min on 4 vCPUs (AMD EPYC).", "pydefect, finite-size charge corrections, 13 runs: 2 to 3 s each on 4 vCPUs (AMD EPYC), summing to 33 s.", "Our DFT code, HSE06 single point of the perfect supercell for the step to the valence-band top (48 atoms, 1 k-point): 22 s on 16 vCPUs (Intel Xeon).", "Our DFT code, HSE06 single point with band edges for the step to the valence-band top (3 atoms, 392 k-points): 12 s on 16 vCPUs (Intel Xeon).", "Its runs, timed or not, include those on the perfect crystal, and the semilocal search for the defect's structures."]}}